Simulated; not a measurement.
{"formula": "La2InAl3", "space_group": "Fmmm", "property": "electric field gradients and quadrupole couplings", "method": {"name": "r²SCAN", "program": "dft", "known_error": "In our tests on 74 crystals, 83 quadrupole couplings of various elements lay typically 10% from the measured ones, and within 25% four times in five, though small ones can be far off."}, "notes": ["The gradients are for atoms at rest. Vzz is the tensor's principal value of largest size. A coupling is the size of eQVzz/h, for the isotope's tabulated quadrupole moment Q (Stone, IAEA, INDC(NDS)-0833, 2021). A site's number counts its element's sites in the structure's order.", "Spin–orbit coupling is left out, which can move the gradients at and beside In. In our tests it moved some heavy elements' by next to nothing, and Bi's in Bi₂Se₃ by over half."], "caution": "Some of these results are doubtful; see the notes after them.", "values": {"sites": {"La1": {"Vzz_1e21_V_per_m2": 2.36, "asymmetry": 0.03, "isotope": "139La", "quadrupole_coupling_size_MHz": 11.8, "highest_NQR_line_MHz": 2.52}, "La2": {"Vzz_1e21_V_per_m2": 2.1, "asymmetry": 0.05, "isotope": "139La", "quadrupole_coupling_size_MHz": 10.5, "highest_NQR_line_MHz": 2.24}, "In": {"Vzz_1e21_V_per_m2": 1.37, "asymmetry": 0.11, "isotope": "115In", "quadrupole_coupling_size_MHz": 25.5, "highest_NQR_line_MHz": 4.25}, "Al1": {"Vzz_1e21_V_per_m2": -0.74, "asymmetry": 0.75, "Vzz_axis": "along b", "isotope": "27Al", "quadrupole_coupling_size_MHz": 2.63, "highest_NQR_line_MHz": 0.724}, "Al2": {"Vzz_1e21_V_per_m2": -0.73, "asymmetry": 0.76, "Vzz_axis": "at 29° to its shortest bond (to Al)", "isotope": "27Al", "quadrupole_coupling_size_MHz": 2.6, "highest_NQR_line_MHz": 0.716}}}, "structure": {"cell": {"a": 9.011, "b": 9.055, "c": 15.683}, "sites": [["La", "8f", 0.25, 0.25, 0.25], ["La", "8g", 0.2503, 0, 0], ["In", "8i", 0, 0, 0.1667], ["Al", "8i", 0, 0, 0.3369], ["Al", "16m", 0, 0.2448, 0.4184]], "relaxed_in": "r²SCAN", "starting_structure": "a calculated one from the Alexandria database"}, "ground_state": {"method": "r²SCAN", "program": "dft", "energy_above_hull_meV_per_atom": 22, "magnetic_order": "none"}, "notes_on_the_results": {"notes": ["By Löwdin's projections, Al1's p orbital along the axis of Vzz holds 0.77 electrons, and the two across it 0.79 each on average; Al2's p orbital along the axis of Vzz holds 0.77 electrons, and the two across it 0.79 each on average. These counts move charge from anions to cations, so they compare only between sites with like neighbours, and to about 0.03 electron. In our tests an imbalance of under 0.2 electron followed the gradient poorly.", "At La1, La2 and In, a coarser mesh of k-points may change the gradient by up to a quarter, or by 0.04 × 10²¹ V/m² where it is small.", "The remaining notes are on the crystal's structure and ground state.", "The crystal's relaxation moved far from the starting structure."]}, "run_times": {"this_property": ["r²SCAN single point with electric field gradients, 2 runs (12 atoms): 9 s (288 k-points) and 16 s (576 k-points) on 16 vCPUs (AMD EPYC).", "r²SCAN single point (12 atoms, 288 k-points): 14 s on 16 vCPUs (AMD EPYC).", "Together these used 10 vCPU-minutes."]}}